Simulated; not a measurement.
{"formula": "NiPt3Cu12", "space_group": "P4/mmm", "property": "electric field gradients and quadrupole couplings", "method": {"name": "r²SCAN", "program": "dft", "known_error": "In our tests on 74 crystals, 83 quadrupole couplings of various elements lay typically 10% from the measured ones, and within 25% four times in five, though small ones can be far off."}, "notes": ["Spin–orbit coupling is left out, which can move the gradients at and beside Pt. In our tests it moved some heavy elements' by next to nothing, and Bi's in Bi₂Se₃ by over half."], "caution": "Some of these results are doubtful; see the notes after them.", "values": {"sites": null}, "structure": {"cell": {"a": 3.666, "c": 14.487}, "sites": [["Ni", "1a", 0, 0, 0], ["Pt", "1b", 0, 0, 0.5], ["Pt", "2g", 0, 0, 0.2442], ["Cu", "1c", 0.5, 0.5, 0], ["Cu", "1d", 0.5, 0.5, 0.5], ["Cu", "2h", 0.5, 0.5, 0.2438], ["Cu", "4i", 0, 0.5, 0.1164], ["Cu", "4i", 0, 0.5, 0.3721]], "relaxed_in": "r²SCAN", "starting_structure": "a calculated one from the Alexandria database"}, "ground_state": {"method": "r²SCAN", "program": "dft", "energy_above_hull_meV_per_atom": 16, "magnetic_order": "none"}, "notes_on_the_results": {"notes": ["The gradients are for atoms at rest. Vzz is the tensor's principal value of largest size, in 10²¹ V/m², and η its asymmetry. A site's number counts its element's sites in the structure's order. None is given as a value, since a gradient at Pt didn't settle.", "The gradient at Pt1 didn't settle, since its Vzz of about −0.07 changes by 0.35 on a coarser mesh of k-points.", "The gradient at Pt2 didn't settle, since its Vzz of about −0.60 changes by 0.33 on a coarser mesh of k-points.", "Vzz at other sites: Ni −0.26, Cu1 +1.52, Cu2 +3.23, Cu3 +3.26, Cu4 +2.32, Cu5 +3.14. Vzz at Ni is unsure, since it changes much with the k-points.", "At another element's site that isn't called unsure, a coarser mesh of k-points may change the gradient by up to a quarter, or by 0.04 × 10²¹ V/m² where it is small."]}, "run_times": {"this_property": ["r²SCAN single point with electric field gradients (16 atoms, 972 k-points, 800 eV cutoff): 76 s on 16 vCPUs (AMD EPYC).", "r²SCAN single point with electric field gradients (16 atoms, 484 k-points, 800 eV cutoff): 4.3 min on 4 vCPUs (Intel Xeon).", "Together these used 37 vCPU-minutes."]}}